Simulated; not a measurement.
{"material": "amorphous SiO₂/largely crystalline HfO₂ with an oxide layer of 50% Ca and 50% Sn", "family": "dipole layers between amorphous silica and largely crystalline hafnia", "design": {"dopant": "Sn", "codopant": "Ca", "share": 50}, "added_cations_1e14_per_cm2": {"Ca": 3.63, "Sn": 3.63}, "method": "Learned potentials made this structure. NEP89 quenched the two films, and PET-MAD relaxed them, and then, with every mass set to 25 u, melted the middle of the stack at 5000 K, held it at 3200 K for 4.5 ps, cooled it to 1400 K in 9 ps and then to 100 K, and relaxed it. r²SCAN at 500 eV (PAW, Γ point, dipole correction) then relaxed it for up to 12 steps, towards 0.12 eV/Å. Atoms tagged 0 stayed where the potentials put them, and those tagged 2 moved as one body. The undoped stacks' and crystalline oxides' values were calculated beforehand in the DFT code, with the same PAW files. A threshold shift is the vacuum step of a blank, which is the same stack with a layer of HfO₂, less this stack's.", "check_against_measurements": "This method missed its check: for six elements, differences between mean shifts were 0.32 V off, where 0.25 was allowed and predicting no change gives 0.44. That supports a large change's direction, and not its size. The other quantities are unchecked. No measured shift was compared for Ca. No measured shift was compared for Sn.", "limits": "There is no silicon channel, gate metal or fixed charge, and the layer was put at the interface by hand. The potentials have no explicit long-range electrostatics. PET-MAD's energies favour large dipoles more than r²SCAN's do, so it probably exaggerates differences between layers. The slab's free faces can set its gap. The melt's height is fixed by an assumed volume for each oxide, which the added thickness mostly repeats.", "note": "This is one small glass. Its step scatters from glass to glass by 0.6 to 1.2 V, depending on the layer, so only the mean of many is a prediction. A state's shares are as the DFT code divides it among the atoms, and another division would give other shares.", "zero_of_the_shifts": "The blank only adds HfO₂ to HfO₂, which should shift nothing, yet its vacuum step lies 0.26 ± 0.05 V from that of the stack with no layer, for an unknown cause. So the zero of these shifts is unsure by about that much, and those from the blank were mostly more negative than the measured ones.", "threshold_shift_of_all_cells_V": {"mean": -0.522, "standard_error": 0.074, "cells": 123, "mean_from_the_stack_with_no_layer": -0.273}, "r2SCAN": {"vacuum_step_hafnia_less_silica_eV": -0.987, "slab_gap_eV": 2.771, "highest_filled_state_shares": {"O": 0.96, "Si": 0.0, "Hf": 0.04, "Sn": 0.0, "Ca": 0.0}, "lowest_empty_state_shares": {"O": 0.59, "Si": 0.05, "Hf": 0.04, "Sn": 0.3, "Ca": 0.02}, "threshold_shift_V": -0.838, "largest_force_left_eV_per_angstrom": 0.194, "dopants": {"Ca": {"effective_coordination_number": 3.78, "oxygen_bond_angstrom": 2.296, "share_of_its_oxygens_on_Si": 0.14, "share_of_its_oxygens_on_Hf": 0.93}, "Sn": {"effective_coordination_number": 4.57, "oxygen_bond_angstrom": 2.009, "share_of_its_oxygens_on_Si": 0.71, "share_of_its_oxygens_on_Hf": 0.29}}, "Si_O_Si_bridges": 39, "oxygens_on_one_Si": 18, "O_O_bonds": 0}, "structure_from_the_learned_potentials": {"cell_angstrom": [10.5, 10.5, 29.0], "elements": "O Si O O O O O O Si Si O O O Si O O O Si O O Si O O O Si Si O Si Si Si Si O O O O O O Si Si O Si O Si O O O O O Si Si O O O Si O O O Si O O Si O Si O O Si Si O O O O O Hf O O O Hf O O O O O O O O O Hf O Hf O O O O O O O Hf O O O O O Hf O Hf O O O Hf O Hf Hf Hf O O O Hf O Hf Hf O O O Hf Hf O Hf O Hf O O Hf O O O Hf O Hf Hf Hf O Hf O O O O O O O Sn O O O Sn Sn Sn Ca O Ca Ca O O O Ca", "tags": "11000011000111110101000110110001100010001001010111000100100101010110100021211122221122221212212211122111121222221212111121122122212211111212211111111111111111111111", "positions_angstrom": [[9.115, 9.473, 15.508], [0.799, 1.181, 9.453], [7.84, 9.416, 5.81], [8.157, 5.403, 7.599], [1.144, 0.239, 6.057], [3.814, 4.537, 5.797], [6.677, 8.887, 10.463], [6.551, 0.929, 9.924], [5.002, 1.686, 6.332], [2.759, 5.348, 6.76], [5.724, 2.92, 5.586], [3.872, 0.792, 12.18], [4.296, 9.987, 9.925], [1.872, 2.633, 15.566], [2.913, 6.345, 17.14], [5.878, 7.34, 12.424], [7.448, 3.324, 9.108], [3.291, 6.078, 15.586], [1.737, 1.59, 8.179], [4.734, 10.101, 15.075], [8.158, 5.497, 5.972], [0.932, 2.723, 5.859], [3.029, 6.828, 6.178], [9.394, 4.778, 9.999], [9.937, 8.669, 12.052], [9.995, 9.21, 8.862], [9.992, 8.666, 10.409], [10.138, 3.738, 11.036], [6.322, 9.556, 6.376], [4.019, 7.942, 6.794], [8.679, 4.283, 8.65], [5.691, 4.809, 12.352], [8.406, 8.086, 12.388], [1.177, 5.092, 6.659], [6.14, 9.698, 7.994], [0.122, 8.522, 5.814], [10.128, 10.136, 12.732], [4.744, 5.787, 8.656], [5.435, 4.437, 6.041], [9.903, 0.354, 8.912], [4.939, 6.172, 11.763], [5.652, 0.36, 5.716], [0.051, 3.935, 6.436], [3.568, 3.364, 12.352], [9.838, 3.474, 7.831], [5.122, 3.15, 10.198], [8.956, 8.503, 7.85], [1.805, 0.333, 10.45], [3.191, 10.261, 11.117], [6.172, 2.344, 9.232], [4.578, 7.365, 8.23], [5.369, 8.294, 5.962], [9.338, 4.465, 5.483], [6.902, 8.61, 12.04], [8.583, 6.984, 5.572], [2.973, 9.179, 6.703], [3.4, 6.193, 12.301], [1.333, 9.26, 6.66], [5.412, 1.902, 7.877], [5.161, 5.94, 10.188], [9.041, 8.372, 6.228], [3.404, 1.989, 15.384], [1.845, 1.586, 6.559], [6.614, 9.9, 12.943], [5.596, 4.886, 7.603], [5.053, 3.368, 11.794], [5.88, 9.985, 9.556], [3.397, 1.702, 6.149], [0.444, 7.68, 12.901], [3.217, 5.222, 8.342], [0.969, 8.95, 8.217], [6.674, 5.241, 5.342], [6.383, 7.676, 23.231], [4.296, 3.858, 17.996], [10.339, 5.937, 23.605], [9.252, 7.32, 17.785], [8.353, 2.893, 16.438], [9.193, 2.366, 19.999], [2.281, 9.434, 23.652], [5.086, 9.425, 23.601], [2.6, 4.178, 21.828], [10.38, 4.189, 21.642], [3.952, 7.355, 14.79], [7.962, 4.29, 14.727], [2.282, 5.928, 23.646], [7.855, 0.679, 21.841], [6.381, 0.677, 23.228], [7.527, 9.43, 23.658], [10.132, 4.162, 19.556], [10.386, 0.68, 21.645], [3.833, 9.438, 20.029], [10.332, 2.441, 23.596], [2.605, 0.678, 21.837], [1.342, 3.155, 14.137], [5.136, 7.67, 21.643], [7.858, 7.683, 21.847], [10.344, 0.123, 14.664], [1.316, 3.197, 19.264], [1.09, 1.242, 15.965], [5.129, 4.175, 21.635], [2.275, 2.433, 23.647], [9.232, 4.261, 17.639], [4.679, 0.677, 19.254], [6.463, 2.149, 19.591], [4.998, 2.961, 16.341], [10.388, 7.694, 21.652], [6.419, 5.571, 19.191], [7.852, 4.184, 21.835], [3.72, 5.928, 22.118], [7.523, 2.43, 23.646], [8.97, 5.933, 22.131], [1.132, 4.182, 23.225], [2.45, 4.674, 18.45], [5.135, 0.672, 21.64], [1.898, 3.806, 16.654], [5.085, 5.921, 23.597], [3.272, 7.872, 18.876], [9.096, 1.807, 14.734], [3.156, 10.452, 16.358], [10.224, 7.652, 19.46], [5.08, 2.428, 23.594], [5.095, 1.176, 17.254], [1.751, 9.419, 14.943], [1.138, 7.683, 23.235], [1.132, 0.682, 23.23], [3.574, 5.934, 19.78], [3.721, 9.429, 22.124], [7.528, 5.926, 23.656], [8.965, 2.434, 22.122], [9.185, 9.522, 19.92], [10.337, 9.441, 23.616], [3.716, 2.429, 22.117], [0.872, 5.806, 19.079], [6.13, 2.289, 12.443], [2.822, 0.656, 18.2], [5.498, 3.876, 19.615], [4.015, 8.903, 17.349], [6.378, 4.178, 23.223], [7.965, 0.709, 19.393], [8.974, 9.434, 22.136], [2.606, 7.681, 21.84], [7.824, 5.831, 17.893], [3.914, 2.416, 20.08], [9.018, 5.914, 19.985], [6.726, 3.83, 17.068], [4.318, 4.809, 15.339], [1.921, 5.969, 14.562], [8.303, 1.204, 17.482], [6.36, 2.009, 14.91], [5.26, 0.705, 13.571], [6.43, 10.075, 18.911], [7.3, 6.75, 16.217], [0.708, 4.666, 11.788], [7.864, 2.793, 13.473], [2.176, 4.575, 13.03], [2.367, 7.984, 13.579], [9.445, 7.368, 15.541], [0.347, 2.5, 10.262], [6.539, 9.865, 16.628], [6.215, 5.9, 14.557], [1.426, 8.516, 18.94], [2.946, 8.887, 11.934], [8.966, 3.079, 11.928], [1.237, 0.93, 19.699]]}, "structure_after_r2SCAN": {"cell_angstrom": [10.5, 10.5, 29.0], "elements": "O Si O O O O O O Si Si O O O Si O O O Si O O Si O O O Si Si O Si Si Si Si O O O O O O Si Si O Si O Si O O O O O Si Si O O O Si O O O Si O O Si O Si O O Si Si O O O O O Hf O O O Hf O O O O O O O O O Hf O Hf O O O O O O O Hf O O O O O Hf O Hf O O O Hf O Hf Hf Hf O O O Hf O Hf Hf O O O Hf Hf O Hf O Hf O O Hf O O O Hf O Hf Hf Hf O Hf O O O O O O O Sn O O O Sn Sn Sn Ca O Ca Ca O O O Ca", "tags": "11000011000111110101000110110001100010001001010111000100100101010110100021211122221122221212212211122111121222221212111121122122212211111212211111111111111111111111", "positions_angstrom": [[8.945, 8.979, 15.293], [0.806, 1.165, 9.441], [7.84, 9.416, 5.81], [8.157, 5.403, 7.599], [1.144, 0.239, 6.057], [3.814, 4.537, 5.797], [6.534, 8.845, 10.499], [6.55, 0.893, 9.918], [5.002, 1.686, 6.332], [2.759, 5.348, 6.76], [5.724, 2.92, 5.586], [3.906, 0.677, 12.123], [4.233, 9.976, 9.844], [1.309, 2.412, 15.382], [2.353, 6.041, 17.06], [5.71, 7.238, 12.444], [7.448, 3.324, 9.108], [2.743, 5.893, 15.508], [1.737, 1.59, 8.179], [4.302, 9.852, 14.962], [8.158, 5.497, 5.972], [0.932, 2.723, 5.859], [3.029, 6.828, 6.178], [9.416, 4.823, 9.961], [9.751, 8.522, 11.935], [9.995, 9.21, 8.862], [9.876, 8.556, 10.32], [10.214, 3.77, 10.935], [6.322, 9.556, 6.376], [4.019, 7.942, 6.794], [8.679, 4.283, 8.65], [5.539, 4.68, 12.347], [8.256, 7.877, 12.284], [1.177, 5.092, 6.659], [6.14, 9.698, 7.994], [0.122, 8.522, 5.814], [9.842, 10.01, 12.567], [4.744, 5.787, 8.656], [5.435, 4.437, 6.041], [9.903, 0.354, 8.912], [4.818, 6.061, 11.765], [5.652, 0.36, 5.716], [0.051, 3.935, 6.436], [3.468, 3.18, 12.362], [9.838, 3.474, 7.831], [5.101, 3.066, 10.215], [8.956, 8.503, 7.85], [1.768, 0.289, 10.448], [3.156, 10.181, 11.074], [6.178, 2.318, 9.236], [4.578, 7.365, 8.23], [5.369, 8.294, 5.962], [9.338, 4.465, 5.483], [6.758, 8.468, 12.056], [8.583, 6.984, 5.572], [2.973, 9.179, 6.703], [3.281, 6.056, 12.306], [1.333, 9.26, 6.66], [5.412, 1.902, 7.877], [5.122, 5.887, 10.197], [9.041, 8.372, 6.228], [2.826, 1.748, 15.186], [1.845, 1.586, 6.559], [6.536, 9.715, 13.044], [5.596, 4.886, 7.603], [4.96, 3.202, 11.812], [5.833, 9.965, 9.552], [3.397, 1.702, 6.149], [0.32, 7.562, 12.677], [3.217, 5.222, 8.342], [0.969, 8.95, 8.217], [6.674, 5.241, 5.342], [5.637, 7.307, 23.023], [3.716, 3.655, 17.84], [9.593, 5.568, 23.396], [8.687, 6.84, 17.518], [7.611, 2.475, 16.202], [8.472, 1.985, 19.807], [1.535, 9.064, 23.444], [4.34, 9.056, 23.393], [1.854, 3.809, 21.62], [9.634, 3.82, 21.433], [3.56, 7.146, 14.825], [7.758, 4.214, 14.559], [1.536, 5.559, 23.438], [7.11, 0.31, 21.632], [5.636, 0.307, 23.02], [6.782, 9.061, 23.45], [9.429, 3.757, 19.344], [9.64, 0.311, 21.436], [3.121, 9.088, 19.846], [9.586, 2.072, 23.387], [1.859, 0.309, 21.628], [0.91, 3.024, 13.944], [4.39, 7.301, 21.435], [7.112, 7.314, 21.639], [9.967, -0.183, 14.523], [0.604, 2.782, 19.046], [0.533, 1.043, 15.811], [4.383, 3.806, 21.427], [1.53, 2.063, 23.438], [8.486, 3.818, 17.484], [3.98, 0.328, 19.097], [5.792, 1.796, 19.354], [4.32, 2.701, 16.222], [9.642, 7.325, 21.444], [5.779, 5.194, 19.05], [7.106, 3.815, 21.627], [2.974, 5.558, 21.91], [6.777, 2.061, 23.438], [8.224, 5.564, 21.923], [0.386, 3.813, 23.016], [1.792, 4.271, 18.371], [4.389, 0.303, 21.432], [1.33, 3.545, 16.506], [4.339, 5.552, 23.388], [2.567, 7.509, 18.733], [8.585, 1.529, 14.548], [2.643, 10.261, 16.213], [9.524, 7.261, 19.237], [4.335, 2.059, 23.386], [4.326, 0.947, 17.139], [1.416, 9.294, 14.721], [0.392, 7.314, 23.026], [0.386, 0.313, 23.021], [2.875, 5.589, 19.659], [2.975, 9.06, 21.915], [6.782, 5.557, 23.448], [8.219, 2.064, 21.913], [8.474, 9.135, 19.676], [9.592, 9.072, 23.407], [2.97, 2.06, 21.909], [0.206, 5.404, 18.909], [6.092, 2.186, 12.487], [2.112, 0.276, 18.052], [4.852, 3.519, 19.494], [3.389, 8.596, 17.225], [5.632, 3.808, 23.015], [7.273, 0.319, 19.142], [8.228, 9.064, 21.927], [1.86, 7.312, 21.632], [7.147, 5.437, 17.724], [3.218, 2.119, 19.849], [8.315, 5.538, 19.754], [6.08, 3.786, 16.641], [3.593, 4.52, 15.081], [1.463, 5.878, 14.425], [7.752, 0.882, 17.303], [5.839, 1.869, 14.99], [5.152, 0.489, 13.632], [5.711, 9.714, 18.692], [6.486, 6.622, 16.22], [0.766, 4.681, 11.697], [7.886, 2.815, 13.218], [2.086, 4.397, 13.076], [2.157, 7.859, 13.441], [8.981, 6.87, 15.311], [0.421, 2.528, 10.193], [5.545, 8.694, 16.57], [5.728, 5.369, 14.648], [0.728, 8.149, 18.78], [2.901, 8.79, 11.864], [9.021, 3.03, 11.741], [0.425, 0.483, 19.443]]}, "run_times": ["melt and quench of 2 cells with the learned potential PET-MAD, 64 runs (164 atoms): 2,916 to 5,098 s each on 4 vCPUs (AMD EPYC, Intel Xeon).", "r²SCAN relaxation, 128 runs (164 atoms): 119 to 1,020 s each on 16 vCPUs (AMD EPYC, Intel Xeon).", "HSE06 single point, 2 runs (164 atoms): 821 to 843 s each on 16 vCPUs (Intel Xeon)."]}